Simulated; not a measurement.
{"property": "adsorption energy", "adsorbate": "SiPh(OMe)3", "adsorbate_name": "trimethoxy(phenyl)silane", "adsorbate_formula": "C9H14O3Si", "surface": "dried amorphous SiO₂, with strained, exposed Si and 1.4 free OH per nm²", "series": ["Adsorption of SiPh(OMe)3 on amorphous SiO₂, changing how the surface is ended"], "definition": "The energy of the slab with one adsorbate, less those of the relaxed clean slab and the free adsorbate, so that a negative one means binding. It has no zero-point, thermal or spin–orbit term.", "method": "Plane-wave PAW DFT, with a dipole correction and Gaussian smearing of 0.01 eV, extrapolated to none. r²SCAN+rVV10 relaxed the slabs at a cutoff of 570 eV with the Γ point. rev-vdW-DF2, RPBE-D3, HSE06-D3 and ωB97M-V are self-consistent single points on those structures, at 510 eV (570 for ωB97M-V). D3 is the dftd3 library's, with zero damping for RPBE and Becke–Johnson damping for HSE06. The free adsorbate is in a box, at Γ, relaxed from a conformer that the learned potential OrbMol chose. The DFT code's cutoffs are the middle of a smooth edge, and its single points have its search for lower electronic states. The slab's runs have no spin, and that with the adsorbate was tested for a magnetic state.", "slab": "The slab was cut from a glass that the learned potential PET-MAD-S 1.6 quenched from the melt, and that r²SCAN+rVV10 relaxed to zero stress. Its lower part is held, and the cut bonds there are capped with H or OH. That potential chose which silanols to condense, and annealed the top, and r²SCAN+rVV10 then chose among several forms. Its cell has 58 O, 29 Si and 8 H, and one adsorbate on one side, which is 0.69 per nm².", "search": "The learned potential PET-MAD with D3 and another learned potential proposed poses from 240 starts and 64 further moves. DFT took a few steps in 13 trials, and went on to relax 6. The search was for the whole molecule, and didn't look for its reactions, whose products may lie much lower. Starts were put in contact, so a barrier may lie between the gas and a structure here.", "known_errors": "Against 14 measured energies of small molecules on hydroxylated silica, r²SCAN+rVV10 failed our check. It missed them by 0.51 eV on average (95% of their mean), mostly binding too strongly, and changes between like cases by 0.30 eV (326%). The other methods' errors in the energies were 83% in rev-vdW-DF2, 78% in RPBE-D3, 101% in HSE06-D3 and 93% in ωB97M-V. All but one of those cases set a powder against the best site of a small patch of glass, which has deep hollows and strained Si. They leave out additions across a Si–O bond, by a rule made after the first results. On quartz, the one crystal, r²SCAN+rVV10's error was 5%. None of those adsorbates had Si. In 76 adsorptions of molecules on silicon and, less often, its oxide and nitride, mostly weak ones, the mean differences from our values corrected to CCSD(T) were 8% (0.05 eV) for r²SCAN+rVV10, 10% for rev-vdW-DF2, 12% for ωB97M-V, 15% for RPBE-D3 and 17% for HSE06-D3. In 70 random cases, two searches that were at least as thorough as this one differed by over 0.05 eV in five (by up to 1.2 eV, or about 50%), and in a sixth only one of them found a minimum with the molecule whole. So a lower structure is missed in a few per cent or more. In 25 cases, 1.3 to 2 times the area moved the energy by 0.02 eV on average (1%), and 0.19 at most. In 27 cases on nine crystalline faces, a slab half as thick again moved it by 0.01 eV on average (1%) and 0.08 at most, but on rutile TiO₂(110) the thickness moved it by up to 0.3 eV (12%). ", "notes": ["This is one patch of 1.5 nm² of one glass, whose sites differ from each other and from other patches'. It has strained small rings, and hollows about 5 Å deep. Its two silanols are a vicinal pair, with no hydrogen bond. One top Si is strongly flattened, and may be unusually reactive.", "The energies here count from a higher, metastable form."], "lower_product_from_another_start": {"about": "So in r²SCAN+rVV10 the whole adsorbate is at best metastable. The barrier to this wasn't calculated and may be high, and other products may lie lower.", "binding": "It is split into C8H11O2Si (bonded to the surface's O) and CH3O (bonded to the surface's Si). Within the adsorbate 1 Si–O bond opened. Within the slab 1 Si–O bond opened and 1 Si–O bond formed."}, "in_r²SCAN+rVV10": {"geometry": {"about": "A bond here is a distance within 0.4 Å of the sum of two covalent radii, or 0.3 Å with H.", "binding": "1 of its O is bonded to 1 Si of the surface. It accepts 1 hydrogen bond.", "bonds_to_the_surface": {"adsorbate O (which had bonds to 1 C and 1 Si) to surface Si (which had bonds to 4 O)": {"ang": [1.83], "bond_index_ICOBI": [0.45]}}, "hydrogen_bonds_ang": [{"surface O–H···O": 1.9}], "height_of_its_lowest_C_over_the_outermost_O_ang": -0.5, "its_most_changed_bonds_free_and_adsorbed_ang": {"Si–O": [[1.637, 1.727], [1.626, 1.601], [1.629, 1.623]], "C–O": [[1.42, 1.478], [1.419, 1.443], [1.422, 1.428]], "Si–C": [[1.85, 1.838]]}, "angles_free_and_adsorbed_deg": {"at its bonded O": [[122.5], [117.0]]}, "largest_move_in_the_slab_but_for_H_ang": {"O": 0.34}, "shortest_distance_to_its_periodic_images_ang": 6.4}, "parts_of_the_energy_eV": {"straining_the_slab": 1.0, "straining_the_adsorbate": 0.33, "between_its_periodic_images_without_the_slab": -0.01, "joining_the_two_in_those_shapes": -3.11}, "rVV10's_term_within_the_whole_eV": -0.59, "bader_charges_e": {"net_on_the_adsorbate's_atoms": 0.05, "at_its_closest_bonds_before_and_after": {"adsorbate O (which had bonds to 1 C and 1 Si)": [-1.41, -1.47], "surface Si (which had bonds to 4 O)": [3.31, 3.34]}}, "dipole_of_the_free_adsorbate_debye": 0.9, "shift_of_the_vacuum_level_on_adsorption_eV": -1.04, "other_relaxed_structures": [{"binding": "No atom of it is within bonding distance of the surface. It accepts 1 hydrogen bond.", "energy_from_the_same_zero_eV": -1.1}], "structure": {"about": "In Å, from the slab's nearest atom, with z along the outward normal.", "cell_ang": [[12.048, 0.0, 0.0], [-0.184, 12.041, 0.0], [0.0, 0.0, 34.0]], "adsorbate": ["Si 1.57 0.90 2.64", "C 3.00 0.06 4.92", "C 3.99 -0.64 5.60", "C 4.84 -1.50 4.90", "C 4.69 -1.65 3.52", "C 3.70 -0.95 2.85", "C 2.84 -0.08 3.54", "H 2.35 0.73 5.47", "H 4.11 -0.53 6.67", "H 5.61 -2.05 5.42", "H 5.34 -2.32 2.97", "H 3.60 -1.09 1.78", "C 0.50 -1.58 2.25", "O 0.72 -0.24 1.67", "H -0.42 -1.97 1.83", "H 1.34 -2.22 1.98", "H 0.42 -1.47 3.33", "C -0.28 2.71 3.54", "O 0.59 1.59 3.70", "H 0.05 3.35 2.72", "H -0.29 3.27 4.47", "H -1.29 2.36 3.31", "C 3.38 1.75 0.84", "O 2.20 2.01 1.63", "H 4.22 1.49 1.48", "H 3.18 0.96 0.12", "H 3.61 2.67 0.31"], "nearest_atoms_of_the_slab": ["Si 0.00 0.00 0.00", "H 2.33 3.91 1.64", "O -1.52 -0.82 0.10", "O 0.94 -1.37 -0.49", "O 0.97 0.98 -0.97", "O -0.71 1.46 0.58", "O 5.28 -2.99 0.48", "O 4.41 4.11 -1.72", "O 3.14 -0.65 -1.93", "O 2.71 4.79 1.55", "O -1.80 3.78 0.81", "O 4.75 1.42 -2.15", "Si 4.00 2.80 -2.64", "Si 4.67 -0.21 -2.24", "O 0.35 5.60 0.71", "O 2.41 2.60 -2.52", "O 2.87 -4.73 0.95", "Si -2.05 2.26 0.20", "Si -1.20 5.25 0.33", "O 5.64 -0.90 -1.12", "O 3.08 -3.02 -0.92", "Si 1.06 1.72 -2.39", "Si 2.11 -1.85 -1.51", "Si 4.01 -3.98 0.00", "O 2.32 5.59 -1.03", "Si 6.43 -2.10 -0.36", "O 7.67 -1.38 0.50", "Si 3.84 5.65 -1.62"]}}, "orbital_levels_from_the_vacuum_eV": {"about": "A thin slab's edges differ from a thick crystal's, and may be those of either face. An empty level within 1.2 eV of the vacuum is left out.", "r²SCAN+rVV10": {"clean_slab_over_the_whole_zone": {"highest_filled": -8.0, "lowest_empty": -2.19}, "free_adsorbate": {"highest_filled": -6.49, "lowest_empty": -1.35}, "with_the_adsorbate_on_the_mesh": {"highest_filled": -6.58, "lowest_empty": -1.68, "shares_of_those_on_the_adsorbate": [0.01, 0.98]}}, "HSE06": {"clean_slab_over_the_whole_zone": {"highest_filled": -8.93, "lowest_empty": -2.01}, "free_adsorbate": {"highest_filled": -6.94}, "with_the_adsorbate_on_the_mesh": {"highest_filled": -7.12, "lowest_empty": -1.35, "shares_of_those_on_the_adsorbate": [1.0, 0.98]}}}, "runs_below": "They are those on the slab with its adsorbate, and any that ran out of memory. The references' had like inputs, and are left out with their warnings. The first steps were stopped after six on purpose, which the DFT code can call a failure.", "run_times": ["relaxations with a learned potential, and not DFT (122 atoms): 91 s on one shared H100.", "search for poses with the learned potential PET-MAD-S 1.6.0 and D3 (122 atoms): 2,231 s on 16 vCPUs (AMD EPYC).", "r²SCAN+rVV10 first steps from several poses in the DFT code, 4 runs (122 atoms): 206 to 706 s each on 8 vCPUs (AMD EPYC, Intel Xeon).", "r²SCAN+rVV10 relaxation, 6 runs (122 atoms): 194 to 777 s each on 8 vCPUs (AMD EPYC, Intel Xeon).", "r²SCAN+rVV10 single point, 4 runs (122 atoms): 202 to 308 s each on 8 vCPUs (AMD EPYC, Intel Xeon).", "rev-vdW-DF2 and RPBE single points, 2 runs (122 atoms): 43 to 60 s each on 8 vCPUs (AMD EPYC).", "HSE06 single point, 2 runs (122 atoms): 255 to 273 s each on 8 vCPUs (AMD EPYC).", "run in the DFT code that needed more memory, 2 runs: 346 to 434 s each on 8 vCPUs (AMD EPYC).", "ωB97M-V single point, 2 runs (122 atoms): 858 to 1,073 s each on 16 vCPUs (Intel Xeon)."]}